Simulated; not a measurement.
{"formula": "La2In8Al", "space_group": "P4/mmm", "property": "Bader charges", "method": {"name": "r²SCAN, with Bader's analysis of the density", "program": "our DFT code", "known_error": "In our tests on over 100 crystals, our DFT code's and VASP's mean charges of an element differed by 0.01 e in the median, and by about 0.3 e at most, in perchlorates, where our DFT code's match a calculation with all the electrons."}, "notes": ["Sites are numbered by element in the order of the structure's list, and are given only where an element's atoms differ by 0.05 e or more.", "A Bader charge is not an oxidation state: in a salt it's usually smaller, and in an alloy it also counts how the atoms share the space.", "Our own script averages the atoms' charges, and gives any maximum of the density on a bond between two like atoms of a non-metal or metalloid to those atoms.", "Electrons between the atoms, as in an electride, count as an atom's unless the density has a maximum there."], "structure": {"cell": {"a": 4.878, "c": 12.287}, "sites": [["La", "2g", 0, 0, 0.307], ["In", "2e", 0, 0.5, 0.5], ["In", "2h", 0.5, 0.5, 0.3123], ["In", "4i", 0, 0.5, 0.1248], ["Al", "1a", 0, 0, 0]], "relaxed_in": "r²SCAN", "starting_structure": "a calculated one from the Alexandria database"}, "values": {"mean_charges_e": {"La": 1.26, "In": -0.38, "Al": 0.54}, "charges_of_unlike_sites_e": {"In1": -0.43, "In2": -0.34, "In3": -0.38}, "mean_basin_volumes_Å3": {"La": 23.9, "In": 28.6, "Al": 15.8}}, "ground_state": {"method": "r²SCAN", "program": "our DFT code", "energy_above_hull_meV_per_atom": 32, "magnetic_order": "none"}, "run_times": {"this_property": ["Our DFT code, r²SCAN single point with Bader charges (11 atoms, 294 k-points): 27 s on 4 vCPUs (AMD EPYC)."]}}